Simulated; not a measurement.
{"title": "HF breaking the Si–O back bond of (*O)₂SiF₂, with a neighbouring group of the surface as the proton's relay, on α-cristobalite SiO₂(101) with 4.9 single silanols per nm² (after 1 HF)", "sort": "cleavage of a back bond", "process": "chemical etching, by neutral molecules or atoms in a vacuum, with no ions, light or solvent", "equation": "(*O)₂SiF₂ + HF(g) → (*O)SiF₃ + *OH", "notation": "A star marks an atom that is bound to the rest of the solid, a dot a dangling bond, and (g) one molecule or atom in the gas.", "surface": "α-cristobalite SiO₂(101) with 4.9 single silanols per nm². On the reacting Si atom, F took the place of OH. The surface had already been through (*O)₃SiF + HF(g) → (*O)₂SiF₂ + *OH. Each earlier step gave the lowest such product that a search found, whatever its barrier.", "molecules": ["HF, hydrogen fluoride"], "series": [{"series": "A molecule breaks one of a surface atom's bonds (the etchant: HF; the surface: α-cristobalite SiO₂(101) with 4.9 single silanols per nm²; the site: 1; the bond: to *O (a back bond); the atom's end groups: F₂; the atom's bonds to the solid: 2; the earlier steps: 1 × HF)", "what_changes": "the proton's relay", "here": "a group of the surface"}, {"series": "A molecule breaks one of a surface atom's bonds (the etchant: HF; the proton's relay: a group of the surface; the atom's end groups: F₂; the atom's bonds to the solid: 2; the earlier steps: 1 × HF; the kind of bond: one to the solid)", "what_changes": "the surface and its site, and where an atom has unlike bonds the one that breaks", "here": "α-cristobalite SiO₂(101) with 4.9 single silanols per nm²; site 1; (*O)₂SiF₂; bond to *O (a back bond)"}, {"series": "A molecule breaks one of a surface atom's bonds (the etchant: HF; the proton's relay: a group of the surface; the surface: α-cristobalite SiO₂(101) with 4.9 single silanols per nm²; the site: 1; the atom's end groups at first: F; the kind of bond: one to the solid; the earlier steps' gas: HF)", "what_changes": "the number of earlier steps on that atom", "here": "1, (*O)₂SiF₂, bond to *O (a back bond)"}], "method": {"slab": "The slab was cut from the bulk crystal, with two sheets of tetrahedra. Its lowest layers are held at the bulk's places, and their cut bonds are capped with H. Its top was annealed with the learned potential PET-MAD-S 1.6, and r²SCAN+rVV10 then chose among several forms. For this record DFT relaxed all but the 40 held atoms of the slab's 113 (Si₃₂H₁₆O₆₃F₂), in a periodic cell of 12.86 by 12.86 Å at 99° (1.63 nm²) that is 22.5 Å high.", "dft": "Plane-wave PAW DFT, with a cutoff of 570 eV (around which the plane waves fade out), the Γ point alone, Gaussian smearing of 0.01 eV and a dipole correction. Each gas is one molecule in a box, at the same cutoff. Structures were converged on r²SCAN+rVV10's own forces, to 0.03 eV/Å unless a doubt says otherwise, by our optimiser, in which a learned potential only chooses the next point. Each energy is then a single point with a search for lower electronic states, magnetic ones included. The values in HSE06-D3(BJ), rev-vdW-DF2, RPBE and ωB97M-V are such single points on r²SCAN+rVV10's structures, and not those methods' own minima or saddles. RPBE has no dispersion term, so can put a state that dispersion binds, as it does a large adsorbed molecule, far too high.", "search": "Paths were searched with the potential PET-MAD (PET-MAD-S 1.6, learned from r²SCAN without spin), with D3(BJ) added. From 2 choices of reacting atoms it relaxed 179 poses with the bonds half made, tried to climb from 26 of them to saddles, and drove the bonds from 16 other starts, and found 26 paths, repeats included. 2 of the lowest paths were then tried in DFT. The record gives one that runs downhill from the gas if there is one, and otherwise the lowest, preferring those without side reactions. Each saddle has a negative curvature in DFT, and was followed down on both sides. A lower path, or another reaction altogether, may exist. Any barrier between the gas and the path's start wasn't searched for in DFT. Beside those counts, a second search from 40 new starts, with another learned potential, offered DFT one further path. The path that is given came from it. The lowest product was also sought by a second search, from new starts. Paths were only sought at the bonds that have a relay nearby, but products at any of the site's like bonds. DFT also relaxed an adsorbed form that was built from a like step's. That gave the adsorbed complex.", "clusters": "A value “on a cluster” is the slab's in ωB97M-V, plus the named method's less ωB97M-V's on H7F3O4Si3, which is cut from each structure around the reacting atoms, with H on its 5 cut bonds. A gas is its own cluster. Those runs are the DFT code's, all-electron and scalar-relativistic, with the functionals in x2c-TZVPPall with added diffuse functions, and with no counterpoise correction. CCSD(T) is on restricted Hartree–Fock orbitals, with a frozen core and frozen natural orbitals, in x2c-TZVPPall, and MP2 adds the step to x2c-QZVPPall with diffuse functions, without extrapolating. Whatever the cluster leaves out, such as most of a molecule's binding by dispersion, stays the hybrid's. As a test of the cut, the change from r²SCAN+rVV10 to ωB97M-V in the barrier differs by 0.02 eV between cluster and slab, or 1% of that value.", "zero_point_terms": "They are harmonic, from the vibrations of 11 atoms at and around the reacting bonds, with all the others held.", "warnings": "The optimiser's points go through the program's interface for dynamics, which can warn of a trajectory's energy whenever the search jumps to an unrelated structure. A real change of electronic state at a given structure shows against its single point, and is then listed as a doubt."}, "known_errors": ["Where 17 saddles from the same search were set against experiments, mostly for small molecules on silicon and metals, r²SCAN+rVV10's energy from the gas was off by 0.38 eV on average (70% of their mean size), and too low in 16. Against seven measured activation energies of eliminations from silanes, halodisilanes and germanes in the gas, r²SCAN+rVV10 with zero-point terms was off by 0.18 eV on average (8%), and missed our mark on the changes between like reactions (0.28 eV off, or about 100% of their mean size). On those molecules ωB97M-V (7%) and CCSD(T) (5%) met our marks. The highest step of one atom's removal didn't predict the measured activation energies of eight whole etches of Si and SiO₂, and missed our mark. Three of those, all by halogens or their atoms, had a stage for which no path to a stable product was found, and the other five were off by 0.8 eV on average (about 80%).", "In a random 44 steps with a whole barrier, a harder search from another seed moved that by a mean 0.04 eV (3%), and lowered no highest saddle by over 0.05 eV, but in two it found only a barrier 0.3 or 0.5 eV (5 or 48%) higher. Of eight with a partial or stray path, it lowered one by 1.05 eV (75% of those barriers' mean). Of 11 with no barrier, it gave a saddle in one. ", "Energies are electronic ones, extrapolated to no smearing, with no zero-point, thermal or entropy terms and no spin–orbit coupling. They hold for this slab and coverage, and the slab's size wasn't varied for this case.", "A surface that earlier steps prepared may not be in its lowest form. "], "reacting_bonds": {"mechanism_searched": "The reacting Si atom gains F, and the O atom from which it parts gains H. The proton goes by way of a neighbouring group of the surface, which takes it and gives up one of its own.", "site_and_mechanism": "by a relay", "bonds_to_form": ["Si81–F114", "O98–H115", "O78–H102"], "bonds_to_break": ["F114–H115", "O98–H102", "Si81–O78"]}, "outcome": "One saddle was found on the path.", "values": [{"quantity": "barrier", "definition": "The energy of the saddle less that of the adsorbed complex. The path itself starts 0.06 eV above the latter, and no barrier between those two was calculated.", "eV": {"r²SCAN+rVV10": 1.64, "CCSD(T) on a cluster": 1.87, "HSE06-D3(BJ)": 1.8, "rev-vdW-DF2": 1.69, "RPBE": 2.13, "ωB97M-V": 1.75}, "agreement": "The slab's 4 methods with dispersion span 0.16 eV, or 10% of r²SCAN+rVV10's value.", "zero_point_term_to_add_eV": {"r²SCAN+rVV10": -0.01}}, {"quantity": "saddle's energy from the gas", "definition": "The energy of the saddle less that of the reactants apart. It's negative where the saddle lies below the gas's level.", "eV": {"r²SCAN+rVV10": 0.95, "CCSD(T) on a cluster": 1.26, "HSE06-D3(BJ)": 1.16, "rev-vdW-DF2": 1.05, "RPBE": 1.75, "ωB97M-V": 1.12}, "agreement": "The slab's 4 methods with dispersion agree on the sign, and span 0.21 eV, or 22% of r²SCAN+rVV10's value. RPBE, without dispersion, has the same sign as r²SCAN+rVV10.", "zero_point_term_to_add_eV": {"r²SCAN+rVV10": 0.09}}, {"quantity": "reverse barrier", "definition": "The energy of the saddle less that of the path's end.", "eV": {"r²SCAN+rVV10": 1.43, "CCSD(T) on a cluster": 1.66, "HSE06-D3(BJ)": 1.55, "rev-vdW-DF2": 1.48, "RPBE": 2.05, "ωB97M-V": 1.53}, "agreement": "The slab's 4 methods with dispersion span 0.12 eV, or 8% of r²SCAN+rVV10's value.", "zero_point_term_to_add_eV": {"r²SCAN+rVV10": -0.02}}, {"quantity": "adsorption energy", "definition": "The energy of the adsorbed complex less that of the reactants apart. It's negative where the gas binds, before it reacts. Only places near the reacting sites were searched.", "eV": {"r²SCAN+rVV10": -0.7, "CCSD(T) on a cluster": -0.61, "HSE06-D3(BJ)": -0.64, "rev-vdW-DF2": -0.64, "RPBE": -0.37, "ωB97M-V": -0.63}, "agreement": "The slab's 4 methods with dispersion agree on the sign, and span 0.07 eV, or 10% of r²SCAN+rVV10's value. RPBE, without dispersion, has the same sign as r²SCAN+rVV10.", "zero_point_term_to_add_eV": {"r²SCAN+rVV10": 0.1}}, {"quantity": "reaction energy", "definition": "The energy of the path's end less that of the reactants apart. It's negative where the step releases energy. The product is the minimum in which this path ends, and may not be the lowest.", "eV": {"r²SCAN+rVV10": -0.48, "CCSD(T) on a cluster": -0.4, "HSE06-D3(BJ)": -0.38, "rev-vdW-DF2": -0.42, "RPBE": -0.3, "ωB97M-V": -0.41}, "agreement": "The slab's 4 methods with dispersion agree on the sign, and span 0.10 eV, or 21% of r²SCAN+rVV10's value. RPBE, without dispersion, has the same sign as r²SCAN+rVV10.", "zero_point_term_to_add_eV": {"r²SCAN+rVV10": 0.11}}], "rate_constants": {"about": "log₁₀ of rates in s⁻¹ over one saddle at one site, by harmonic transition-state theory. Each takes its method's energies, and r²SCAN+rVV10's quantum vibrations of the atoms that the zero-point terms cover, with those under 50 cm⁻¹ raised to that. The spread is that of the methods with dispersion. It isn't the whole error, since tunnelling, other paths, anharmonic motion and the other atoms' entropy are left out. None is given where a barrier is too low for the theory, or from a molecule that the method binds by under 3kT. They haven't been checked against measurements, and aren't rates of growth or etching.", "tables": [{"of": "From the gas over the saddle. It's for a free site and an ideal gas at 1 Torr, and holds while adsorbed molecules mostly desorb again. None is given where they would mostly fill the site.", "rates": [{"celsius": 25, "log10_per_second": {"r²SCAN+rVV10": null, "CCSD(T) on a cluster": -20.7, "HSE06-D3(BJ)": -19.0, "rev-vdW-DF2": -17.2, "RPBE": -29.0, "ωB97M-V": -18.3}}, {"celsius": 250, "log10_per_second": {"r²SCAN+rVV10": -8.4, "CCSD(T) on a cluster": -11.4, "HSE06-D3(BJ)": -10.5, "rev-vdW-DF2": -9.4, "RPBE": -16.2, "ωB97M-V": -10.1}, "spread_in_decades": 3.0}, {"celsius": 600, "log10_per_second": {"r²SCAN+rVV10": -4.7, "CCSD(T) on a cluster": -6.5, "HSE06-D3(BJ)": -5.9, "rev-vdW-DF2": -5.3, "RPBE": -9.3, "ωB97M-V": -5.7}, "spread_in_decades": 1.8}]}, {"of": "From the adsorbed complex over the saddle. The molecule can desorb instead, so this doesn't rank gases by how readily they react.", "rates": [{"celsius": 25, "log10_per_second": {"r²SCAN+rVV10": -16.0, "CCSD(T) on a cluster": -19.9, "HSE06-D3(BJ)": -18.7, "rev-vdW-DF2": -16.9, "RPBE": -24.2, "ωB97M-V": -17.8}, "spread_in_decades": 3.9}, {"celsius": 250, "log10_per_second": {"r²SCAN+rVV10": -4.4, "CCSD(T) on a cluster": -6.6, "HSE06-D3(BJ)": -5.9, "rev-vdW-DF2": -4.9, "RPBE": -9.0, "ωB97M-V": -5.4}, "spread_in_decades": 2.2}, {"celsius": 600, "log10_per_second": {"r²SCAN+rVV10": 1.8, "CCSD(T) on a cluster": 0.4, "HSE06-D3(BJ)": 0.8, "rev-vdW-DF2": 1.5, "RPBE": -1.0, "ωB97M-V": 1.1}, "spread_in_decades": 1.4}]}, {"of": "Backwards from the path's end over the saddle.", "rates": [{"celsius": 25, "log10_per_second": {"r²SCAN+rVV10": -12.6, "CCSD(T) on a cluster": -16.4, "HSE06-D3(BJ)": -14.5, "rev-vdW-DF2": -13.4, "RPBE": -23.1, "ωB97M-V": -14.3}, "spread_in_decades": 3.8}, {"celsius": 250, "log10_per_second": {"r²SCAN+rVV10": -2.6, "CCSD(T) on a cluster": -4.8, "HSE06-D3(BJ)": -3.7, "rev-vdW-DF2": -3.1, "RPBE": -8.6, "ωB97M-V": -3.6}, "spread_in_decades": 2.2}, {"celsius": 600, "log10_per_second": {"r²SCAN+rVV10": 2.6, "CCSD(T) on a cluster": 1.3, "HSE06-D3(BJ)": 1.9, "rev-vdW-DF2": 2.3, "RPBE": -1.0, "ωB97M-V": 2.0}, "spread_in_decades": 1.3}]}]}, "notes": ["A separate search over sites and conformers found no product of this equation alone that lies more than 0.05 eV below this path's."], "states": {"about": "All of these are r²SCAN+rVV10's, unless a key names another method. An atom's number is its place in the cell, and a bonded neighbour is any atom within about 1.3 times the sum of the covalent radii, which at a saddle can be a mere contact. Energies count from the surface before the step, with any arriving gas far away. An imaginary wavenumber is from DFT's curvature along a direction that the optimiser's model gave, so its size is a lower limit. Stiff vibrations are the harmonic ones above 1300 cm⁻¹, of the atoms around the reacting bonds alone. A slab's gap and edges are those of the whole thin slab at its k-points, surface states and underside included, so they aren't the material's own. Where a molecule has no bound empty level, its LUMO is a state of its box. The dipole is the whole cell's, and is positive where its positive end is on top.", "in_order": [{"state": "the surface before the step", "is": "a minimum", "lengths_Å": {"O78–H102": 4.0, "O98–H102": 0.96, "Si81–O78": 1.6}, "stiff_vibrations_per_cm": [3877], "bonded_neighbours_Å": {"O78": "Si81 1.60, Si54 1.61", "Si81": "F112 1.57, F111 1.58, O78 1.60, O85 1.60", "O98": "H102 0.96, Si74 1.63", "H102": "O98 0.96"}, "bader_charges_e": {"O78": -1.69, "Si81": 3.39, "O98": -1.44, "H102": 0.61}, "gap_eV": {"r²SCAN+rVV10": 6.63, "HSE06-D3(BJ)": 7.74}, "band_edges_from_the_vacuum_eV": {"r²SCAN+rVV10": {"highest_filled": -8.2, "lowest_empty": -1.57}, "HSE06-D3(BJ)": {"highest_filled": -9.13, "lowest_empty": -1.39}}, "dipole_e_Å": -0.15, "angles_deg": {"Si81–O78–Si54": 168}}, {"state": "the arriving gas", "is": "a molecule of HF", "lengths_Å": {"F114–H115": 0.92}, "stiff_vibrations_per_cm": [4095], "bonded_neighbours_Å": {"F114": "H115 0.92", "H115": "F114 0.92"}, "bader_charges_e": {"F114": -0.72, "H115": 0.72}, "homo_lumo_gap_eV": {"r²SCAN+rVV10": 9.73, "HSE06-D3(BJ)": 10.74}}, {"state": "the adsorbed complex", "is": "a minimum off the path, the lowest that was found with the gas whole, which may lie at another site", "energy_eV": -0.7, "lengths_Å": {"F114–H115": 0.95, "H115–O97": 1.64, "F114–H102": 1.82}, "stiff_vibrations_per_cm": [3373, 3637], "bonded_neighbours_Å": {"O97": "H101 0.97, Si73 1.64", "H102": "O98 0.97", "F114": "H115 0.95", "H115": "F114 0.95"}, "bader_charges_e": {"O97": -1.45, "H102": 0.66, "F114": -0.78, "H115": 0.74, "sum over the atoms from the gas": -0.03}, "gap_eV": {"r²SCAN+rVV10": 6.62, "HSE06-D3(BJ)": 7.76}, "dipole_e_Å": -0.39}, {"state": "the path's start", "is": "a minimum", "energy_eV": -0.63, "lengths_Å": {"Si81–F114": 3.07, "O98–H115": 1.53, "O78–H102": 4.64, "F114–H115": 0.97, "O98–H102": 0.96, "Si81–O78": 1.6}}, {"state": "the saddle", "is": "a saddle", "energy_eV": 0.95, "lengths_Å": {"Si81–F114": 1.71, "O98–H115": 1.01, "O78–H102": 1.56, "F114–H115": 1.57, "O98–H102": 1.05, "Si81–O78": 1.81}, "angles_deg": {"H115–F114–Si81": 122, "O78–Si81–F114": 85, "F114–H115–O98": 139, "H102–O98–H115": 93, "O98–H102–O78": 151, "Si81–O78–H102": 103}, "imaginary_wavenumber_per_cm": 342, "stiff_vibrations_per_cm": [1705, 2420, 3054], "bonded_neighbours_Å": {"O78": "Si54 1.61, Si81 1.81", "Si81": "F111 1.61, F112 1.62, F114 1.71, O85 1.68, O78 1.81", "O98": "H115 1.01, H102 1.05, Si74 1.74", "H102": "O98 1.05", "F114": "Si81 1.71", "H115": "O98 1.01"}, "bader_charges_e": {"O78": -1.62, "Si81": 3.39, "O98": -1.39, "H102": 0.65, "F114": -0.85, "H115": 0.69, "sum over the atoms from the gas": -0.17}, "gap_eV": {"r²SCAN+rVV10": 6.25, "HSE06-D3(BJ)": 7.46}, "dipole_e_Å": -0.51}, {"state": "the path's end", "is": "a minimum", "energy_eV": -0.48, "lengths_Å": {"Si81–F114": 1.57, "O98–H115": 0.96, "O78–H102": 0.97, "F114–H115": 4.01, "O98–H102": 3.2, "Si81–O78": 3.1}, "stiff_vibrations_per_cm": [3662, 3873], "bonded_neighbours_Å": {"O78": "H102 0.97, Si54 1.62", "Si81": "F111 1.56, F112 1.57, F114 1.57, O85 1.59", "O98": "H115 0.96, Si74 1.63", "H102": "O78 0.97", "F114": "Si81 1.57", "H115": "O98 0.96"}, "bader_charges_e": {"O78": -1.47, "Si81": 3.39, "O98": -1.44, "H102": 0.64, "F114": -0.86, "H115": 0.61, "sum over the atoms from the gas": -0.24}, "gap_eV": {"r²SCAN+rVV10": 6.65, "HSE06-D3(BJ)": 7.75}, "dipole_e_Å": -0.15}]}, "structures": {"about": "Positions in Å of the reacting groups and the atoms that hold them, with the vacuum along +z. The minima and saddles are r²SCAN+rVV10's. The slab is periodic in its plane, so two bonded atoms may be printed a cell apart.", "the path's start": "Si54 4.61 0.55 11.36; Si74 3.25 -2.09 12.43; O78 5.79 0.78 12.43; Si81 6.95 0.66 13.52; O85 8.41 0.86 12.89; O98 3.35 -1.67 14.03; H102 3.26 -2.40 14.66; F111 6.74 1.80 14.59; F112 6.90 -0.72 14.26; F114 4.38 0.30 15.16; H115 4.01 -0.48 14.73", "the saddle": "Si54 4.57 0.53 11.26; Si74 3.18 -1.92 12.23; O78 5.45 0.33 12.59; Si81 6.96 -0.06 13.50; O85 7.81 1.13 12.67; O98 3.83 -1.27 13.70; H102 4.34 -0.40 13.42; F111 6.40 0.71 14.80; F112 8.33 -0.70 14.08; F114 6.24 -1.58 13.78; H115 4.69 -1.75 13.96", "the path's end": "Si54 4.51 0.44 11.28; Si74 3.18 -2.05 12.35; O78 5.56 0.46 12.52; Si81 7.99 0.78 14.42; O85 8.45 0.90 12.90; O98 3.35 -1.35 13.81; H102 6.12 -0.33 12.57; F111 7.08 1.97 14.85; F112 9.23 0.76 15.37; F114 7.21 -0.56 14.62; H115 3.43 -1.92 14.58"}, "run_times": ["r²SCAN+rVV10 relaxation, with the learned potential PET-MAD choosing the steps, 19 runs (111 to 115 atoms): 30 to 156 s each on 16 vCPUs (AMD EPYC, AMD EPYC 9755, Intel Xeon).", "r²SCAN+rVV10 single point, with a search for lower electronic states, 22 runs (111 to 115 atoms): 39 to 145 s each on 16 vCPUs (AMD EPYC, AMD EPYC 9755, Intel Xeon).", "search for the lowest product with the learned potential PET-MAD and D3(BJ), 3 runs (113 to 115 atoms): 576 to 1,013 s each on 16 vCPUs (AMD EPYC).", "r²SCAN+rVV10 relaxation of a molecule in the DFT code, with the learned potential PET-MAD choosing the steps (2 atoms): 11 s on 8 vCPUs (AMD EPYC).", "r²SCAN+rVV10 single point of a molecule in the DFT code, with a search for lower electronic states (2 atoms): 17 s on 8 vCPUs (AMD EPYC).", "relaxations with the learned potential PET-MAD and D3(BJ) (113 atoms): 721 s on 8 vCPUs (AMD EPYC).", "search for the step's paths with the learned potential PET-MAD and D3(BJ) (115 atoms): 5,240 s on 16 vCPUs (AMD EPYC).", "starts for a second search with the learned potential PET-MAD and D3(BJ) (115 atoms): 851 s on 8 vCPUs (AMD EPYC).", "searches for saddles and their ends with a learned potential, and not DFT (115 atoms): 105 s on one shared H100.", "single points on a second search's paths with the learned potential PET-MAD and D3(BJ) (115 atoms): 161 s on 4 vCPUs (AMD EPYC).", "r²SCAN+rVV10 search for saddles and their ends in the DFT code, with the learned potential PET-MAD choosing the steps (115 atoms): 753 s on 16 vCPUs (Intel Xeon).", "first guesses at the step's saddles with the learned potential PET-MAD and D3(BJ) (115 atoms): 394 s on 16 vCPUs (Intel Xeon).", "relaxations with a learned potential, and not DFT (115 atoms): 65 s on one shared H100.", "checks of the proposed structures with the learned potential PET-MAD and D3(BJ) (115 atoms): 40 s on 8 vCPUs (AMD EPYC).", "rev-vdW-DF2 single point of a molecule in the DFT code, with a search for lower electronic states (2 atoms): 9 s on 8 vCPUs (AMD EPYC).", "RPBE single point of a molecule in the DFT code, with a search for lower electronic states (2 atoms): 6 s on 8 vCPUs (AMD EPYC).", "HSE06-D3(BJ) single point of a molecule in the DFT code, with a search for lower electronic states (2 atoms): 12 s on 8 vCPUs (AMD EPYC).", "ωB97M-V single point of a molecule in the DFT code, with a search for lower electronic states (2 atoms): 30 s on 8 vCPUs (AMD EPYC).", "rev-vdW-DF2 single point, with a search for lower electronic states (113 atoms): 33 s on 16 vCPUs (AMD EPYC).", "RPBE single point, with a search for lower electronic states (113 atoms): 29 s on 16 vCPUs (AMD EPYC).", "HSE06-D3(BJ) single point, with a search for lower electronic states (113 atoms): 13 s on one H200.", "ωB97M-V single point, with a search for lower electronic states (113 atoms): 27 s on one H200.", "rev-vdW-DF2 single points on 3 structures in the DFT code, with a search for lower electronic states (115 atoms): 245 s on 16 vCPUs (AMD EPYC 9755).", "RPBE single points on 3 structures in the DFT code, with a search for lower electronic states (115 atoms): 131 s on 16 vCPUs (AMD EPYC 9755).", "HSE06-D3(BJ) single points on 3 structures in the DFT code, with a search for lower electronic states (115 atoms): 39 s on one H100.", "ωB97M-V single points on 3 structures in the DFT code, with a search for lower electronic states (115 atoms): 69 s on one H100.", "r²SCAN+rVV10 force constants by finite differences in the DFT code, 4 runs (113 to 115 atoms): 384 to 1,078 s each on 16 vCPUs (AMD EPYC, AMD EPYC 9755, Intel Xeon).", "r²SCAN+rVV10 force constants by finite differences in the DFT code (2 atoms): 25 s on 8 vCPUs (AMD EPYC).", "single points of a molecule or a capped cluster in HSE06-D3(BJ), ωB97M-V, r²SCAN+rVV10, in a triple-zeta basis, in the DFT code, 5 runs (2 to 17 atoms): 3 to 18 s each on 8 vCPUs (AMD EPYC, AMD EPYC 9755).", "CCSD(T) of a molecule or a capped cluster in a triple-zeta basis, with MP2 in a quadruple-zeta one, in the DFT code (15 atoms): 64 s on 16 vCPUs (AMD EPYC).", "CCSD(T) of a molecule or a capped cluster in a triple-zeta basis, with MP2 in a quadruple-zeta one, in the DFT code (2 atoms): 4 s on 8 vCPUs (AMD EPYC).", "CCSD(T) of a molecule or a capped cluster in a triple-zeta basis, with MP2 in a quadruple-zeta one, in the DFT code, 3 runs (17 atoms): 41 to 62 s each on 32 vCPUs (AMD EPYC, AMD EPYC 9755)."]}